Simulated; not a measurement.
{"formula": "Ba2DySbO6", "space_group": "Fm-3m", "property": "point defect", "of": {"defect": "F on O's site"}, "method": {"name": "r²SCAN supercell at one k-point, searched from several starting structures in PBEsol, relaxed in VASP, given its energies by single points in our DFT code, corrected for its size, and set against HSE06's band edges", "program": "VASP 6.6.1 for the supercells' structures, with our DFT code for their energies, our DFT code for the band edges and the permittivity, and pydefect 0.10.1 for the correction", "known_error": "Twenty donors' levels were 0.15 eV from measured ones on average, but the seven deeper than 0.1 eV were 0.4 off and the worst 1.4; formation energies were 0.5 eV off for Schottky and Frenkel pairs, nearly all in halides, and a like calculation of neutral oxygen vacancies was 0.8 eV off. All those tests but the oxygen vacancies' had VASP's energies for the supercells, and not our DFT code's. The cells weren't relaxed again in our DFT code, which would usually change the energies only slightly. A capture's relaxation and emission peak are more sensitive to that."}, "notes": ["Charges from +1 to −1 were calculated, in a supercell of 60 atoms whose images lie 10.3 Å apart. There, at one mean-value k-point, away from Γ, VASP relaxed twelve defect structures with PBEsol, and then, with r²SCAN, the best at each charge that the defect held. A relaxation stops, often at its first step in the second functional, once it is predicted to gain under 4 meV more in the first or 8 meV in the second, and that gain is counted. One that runs out of steps may have up to 50 meV left. The size correction (after Kumagai and Oba) uses a static permittivity of 22.", "The remaining notes are on the crystal's structure and ground state.", "Dy is calculated as trivalent, with its 4f electrons held in the core, so their moment and levels are left out. Its PAW file is pslibrary's, regenerated with an added f projector that was set by agreement with VASP.", "The gap in r²SCAN is usually too narrow, but the 4f levels that are left out, above all Pr's and Tb's, can really lie inside a wide gap, and make the real one narrower still.", "The ground state's values with spin–orbit coupling are our DFT code's without it, plus the changes that VASP finds in r²SCAN, since our DFT code can't add it with our PAW files that hold 4f electrons in the core."], "caution": "Some of these results are doubtful; see the notes after them.", "values": {"host_band_gap_eV": 5.64, "stable_charges": [1, -1], "transition_levels": [{"charges": "+1/-1", "above_valence_band_eV": 4.15, "below_conduction_band_eV": 1.49}], "formation_energy_with_fermi_level_at_valence_band_top_eV": {"+1": -2.04, "0": 2.51, "-1": 6.26}, "formation_energy_with_fermi_level_in_mid_gap_eV": 0.78, "growth_for_these_energies": {"favours_the_defect": "most", "chemical_potentials_from_elements_at_0_K_eV": {"F": -4.28, "O": -2.63}, "in_equilibrium_with": ["elemental Sb", "solid BaF₂ from the Materials Project", "solid DyOF from the Materials Project"]}, "capture_of_a_carrier": {"charge_before": -1, "captures": "hole", "zero_phonon_line_eV": 3.76, "relaxation_energy_eV": 1.52, "mean_phonon_energy_meV": 55, "huang_rhys_factor": null, "classical_barrier_to_nonradiative_capture_eV": null, "emission_peak_if_radiative_eV": 2.24, "emission_width_at_300_K_eV": 0.77}}, "structure": {"cell": {"a": 8.434}, "sites": [["Ba", "8c", 0.25, 0.25, 0.25], ["Dy", "4a", 0, 0, 0], ["Sb", "4b", 0.5, 0.5, 0.5], ["O", "24e", 0.2639, 0, 0]], "relaxed_in": "r²SCAN", "starting_structure": "a measured one from the Crystallography Open Database"}, "ground_state": {"method": "r²SCAN", "program": "our DFT code", "energy_above_hull_meV_per_atom": 0, "magnetic_order_without_4f_moments": "none"}, "notes_on_the_results": {"notes": ["Aligned by the mean electrostatic potential, HSE06's valence-band top lies 0.79 eV below r²SCAN's, and its conduction-band bottom 0.27 eV above r²SCAN's, whose gap is 4.58 eV with the supercell's settings. These values leave out spin–orbit coupling, which hardly changes the ground state's gap. The 4f electrons of Dy are held in the core, so any band edge, level or trapping that they would bring is left out. Unless it is said below, a deep level stays put while those edges move, so its depth changes by that edge's shift.", "The formation energies and levels are from single points in our DFT code with r²SCAN, at the same k-point, on the structures that VASP relaxed: the perfect cell's and the defect's at charges of +1, 0 and −1. The elements' energies are our DFT code's too, as the chemical potentials are. The structures, the spins, the orbitals that decide which states count and the relaxation that follows a capture are VASP's. So are r²SCAN's own gap and band edges above, and the energy by which the perfect crystal traps a carrier, which therefore compares only roughly with the energies here. Our DFT code holds the 4f electrons of Dy in the core too, with an f projector that was set by agreement with VASP.", "The level (+1/−1) takes more than one electron at once (negative U), and there the charge 0 lies 0.40 eV higher.", "At a charge of +1, it has 1 Sb at 2.15 Å, 1 Dy at 2.29 Å and 2 Ba at 2.93 Å, where O had 1 Sb at 1.99 Å, 1 Dy at 2.23 Å and 2 Ba at 2.98 Å. At a charge of −1, it has 1 Dy at 2.14 Å, 2 Ba at 2.53 Å and 1 O at 2.57 Å, where O had 1 Sb at 1.99 Å and 1 Dy at 2.23 Å (of which 1 Sb is now 2.65 Å away), and lies 1.1 Å off the site.", "At a charge of −1 the defect can capture a hole from the valence-band top, which frees 3.76 eV. The atoms then move, by 4.7 amu^½ Å in mass-weighted distance, and give 1.52 eV to phonons, so the emission peaks at 2.24 eV. Of that relaxation, 0.39 eV is the correction for the cell's size, mostly for the ions' polarisation beyond it. The motion and its forces are only those within the cell. By the forces that set off that motion, the phonons' mean energy is 55 meV. That makes the band 0.68 eV wide at half its height in the cold, and 0.77 eV at 300 K. The classical barrier to capture and the Huang–Rhys factor are too sensitive to the small forces that were left on the initial structure to be given. Any error in HSE06's gap passes into these energies. This capture is at the level (0/−1), 3.76 eV above the valence-band top and 1.88 eV below the conduction-band bottom. That isn't among the levels above, since the state at a charge of 0 misses being stable by 0.40 eV where it comes nearest. In that state, with one unpaired electron and 56% of the atoms' spin on one Sb and two O, it has 1 Dy at 2.16 Å, 1 Sb at 2.43 Å and 2 Ba at 2.73 Å, where O had 1 Sb at 1.99 Å and 1 Dy at 2.23 Å, and lies 0.5 Å off the site. Stiff modes rule the phonons' mean energy, so a Huang–Rhys factor made from it would be a lower bound. The hole is taken from its band's edge, though by this method it first traps itself in this crystal, by 0.37 eV, which would lower the zero-phonon line by as much. In our tests in GaN, this method's emission peaks were 0.15 to 0.9 eV too low.", "F₂ and O₂ are taken as no richer than at 1000 K and 1 bar, and all else is at 0 K. With the Fermi level less than 2.04 eV above the valence-band top its energy is below zero, so it would form until it had pushed the Fermi level back.", "Only the nearest neighbours are listed, so longer bonds may be left out. HSE06 often makes so wide a gap too narrow, by a few tenths of an eV or, in the widest, by over 2 eV, so levels may lie further from one edge or both than is given, and one just inside the true gap may be missed. The edges' error also passes into the formation energies of charged states, and of those with a shallow or localised carrier."]}, "run_times": {"this_property": ["Our DFT code, r²SCAN single point (10 atoms, 4×4×4 k-mesh): 7 s on 4 vCPUs (Intel Xeon Platinum 8488C).", "Our DFT code, HSE06 single point with band energies (10 atoms, 4×4×4 k-mesh, bands at 1 k-point): 17 s on 16 vCPUs (Intel Xeon).", "Our DFT code, r²SCAN single point with band energies (10 atoms, 5×5×5 k-mesh, bands at 4 k-points): 6 s on 4 vCPUs (Intel Xeon).", "Our DFT code, r²SCAN DFPT Γ-point phonons, permittivity and Born charges with their ground state (10 atoms, 4×4×4 k-mesh, 4×4×4 k-mesh for the field's response in a reduced basis, 8×8×8 k-mesh for the sum of the electric susceptibility): 5.1 min on 4 vCPUs (Intel Xeon 6975P-C).", "pydefect, finite-size charge corrections, 12 runs: 2 to 3 s each on 4 vCPUs (AMD EPYC), summing to 28 s.", "Our DFT code, r²SCAN single point, 4 runs (60 atoms, 1 k-point): from 4 s to 16 s (spin-polarised) on 16 vCPUs (Intel Xeon), summing to 36 s.", "Its runs, timed or not, include those on the perfect crystal, and any on an element, but not those behind its hull of competing phases."]}}